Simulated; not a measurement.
{"formula": "NaCdCrCl6", "space_group": "P-31c", "property": "orbital make-up of the electronic states", "method": {"name": "r²SCAN+U+rVV10 (U = 1 eV on Cr), with Löwdin's projections of the states", "program": "our DFT code", "known_error": "In our tests on eleven compounds of Cr to Ni, VASP's U, which acts on other orbitals than our DFT code's, gave the d states 1 to 9 points more of the valence edge, in one made the lowest empty state another band's, and moved the d states' centre up by up to 0.4 eV and the anion's p down by up to 0.6 in the five where those were compared, while another choice of orbitals often changes a share by 10 to 60% of itself."}, "notes": ["Our DFT code projects the states on free atoms' orbitals, made orthogonal by Löwdin's method, and our own script averages over energy, so counts and shares are approximate.", "A shell's centre is the mean energy of the middle 80% of its filled states, over all its element's atoms, and its marks are the means around their 10% and 90% points. Its count includes its share of the bonds, so a formally empty shell has one too.", "In our tests against measurement (in arXiv:1505.05245 and arXiv:2007.11150), r²SCAN put the d states of Zn and Cd 1.6 to 3.2 eV too high.", "Energies are from the valence-band top, and states are counted down to −17 eV. A shell may have gaps between its marks, so its centre is a mean and needn't be a level. Weight in a distant band can pull a mark far out, and the centre too.", "The U lowers the filled states of the shell that it acts on and raises the empty ones, so these figures depend on its size.", "The shares of the highest filled and the lowest empty state are means over any states that are degenerate with them. Those within 0.3 eV can differ, since a flatter band nearby can outweigh that state.", "The rest of the states lies in shells that aren't named, such as most elements' outer s, or in no orbital, as between the atoms. Most metals' empty p shells aren't projected on, so their neighbours' counts and shares take in part of that weight.", "The remaining notes are on the crystal's structure and ground state.", "In our tests on five chlorides and bromides, the gap in r²SCAN with a U was up to 1.5 eV too narrow.", "r²SCAN+U+rVV10 can choose the wrong magnetic order, or give one to a crystal that really has none."], "structure": {"cell": {"a": 6.426, "c": 11.796}, "sites": [["Na", "2b", 0, 0, 0], ["Cd", "2c", "1/3", "2/3", 0.25], ["Cr", "2d", "2/3", "1/3", 0.25], ["Cl", "12i", 0.0306, 0.3727, 0.633]], "relaxed_in": "r²SCAN+U+rVV10 (U = 1 eV on Cr)", "starting_structure": "a calculated one from the Alexandria database"}, "values": {"filled_shells": {"Cd 4d": {"electrons_per_atom": 10.0, "centre_eV": -6.57, "lower_mark_eV": -6.7, "upper_mark_eV": -6.0}, "Cr 3d": {"electrons_per_atom": 4.4, "centre_eV": -1.98, "lower_mark_eV": -4.6, "upper_mark_eV": -0.3}, "Cl 3p": {"electrons_per_atom": 5.6, "centre_eV": -1.7, "lower_mark_eV": -3.4, "upper_mark_eV": -0.3}}, "shares_within_0.3_eV_of_the_valence_band_top_percent": {"Cl 3p": 83, "Cr 3d": 14, "Cd 4d": 2, "the rest": 1}, "shares_within_0.3_eV_of_the_conduction_band_bottom_percent": {"Cr 3d": 61, "Cl 3p": 33, "the rest": 6}, "shares_of_the_highest_filled_state_percent": {"Cl 3p": 73, "Cr 3d": 25, "Cd 4d": 1, "the rest": 1}, "shares_of_the_lowest_empty_state_percent": {"Cr 3d": 62, "Cl 3p": 30, "the rest": 7}}, "ground_state": {"method": "r²SCAN+U+rVV10", "program": "our DFT code", "energy_above_hull_meV_per_atom": 12, "magnetic_order": "antiferromagnetic"}, "run_times": {"this_property": ["Our DFT code, r²SCAN+U+rVV10 single point with density of states (36 atoms, 36 k-points, 225-point k-mesh for the density of states, spin-polarised): 6.2 min on 16 vCPUs (AMD EPYC)."]}}